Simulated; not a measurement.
{"formula": "Zr3O3N2", "space_group": "Cm", "property": "point defect", "of": {"defect": "V on Zr's site", "site": ["Zr", "2a", 0.665, 0, 0.1903]}, "method": {"name": "r²SCAN supercell at one k-point, searched from several starting structures in PBEsol, relaxed in VASP, given its energies by single points in our DFT code, corrected for its size, and set against HSE06's band edges", "program": "VASP 6.6.1 for the supercells' structures, with our DFT code for their energies, our DFT code for the band edges and the permittivity, and pydefect 0.10.1 for the correction", "known_error": "Twenty-nine levels of Ti to Cu, nearly all in tetrahedral semiconductors, were 0.2 eV from measured ones on average, but both in gaps of over 3.5 eV were 0.8 too high; formation energies were 0.5 eV off for Schottky and Frenkel pairs, nearly all in halides, and a like calculation of neutral oxygen vacancies was 0.8 eV off. All those tests but the oxygen vacancies' had VASP's energies for the supercells, and not our DFT code's. The cells weren't relaxed again in our DFT code, which would usually change the energies only slightly. A capture's relaxation and emission peak are more sensitive to that."}, "notes": ["N₂ and O₂ are taken as no richer than at 1000 K and 1 bar, and all else is at 0 K.", "The remaining notes are on the crystal's structure and ground state.", "The gap in r²SCAN is typically 20 to 30% too narrow, by our tests."], "caution": "Some of these results are doubtful; see the notes after them.", "values": {"host_band_gap_eV": 3.88, "stable_charges": [1, 0, -1, -2], "further_charges_may_be_stable": true, "transition_levels": [{"charges": "+1/0", "above_valence_band_eV": 2.0, "below_conduction_band_eV": 1.88}, {"charges": "0/-1", "above_valence_band_eV": 2.33, "below_conduction_band_eV": 1.55}, {"charges": "-1/-2", "above_valence_band_eV": 3.44, "below_conduction_band_eV": 0.44}], "formation_energy_with_fermi_level_at_valence_band_top_eV": {"+1": 0.3, "0": 2.29, "-1": 4.62, "-2": 8.06}, "formation_energy_with_fermi_level_in_mid_gap_eV": 2.24, "growth_for_these_energies": {"favours_the_defect": "most", "chemical_potentials_from_elements_at_0_K_eV": {"V": -1.68, "Zr": -2.9}, "in_equilibrium_with": ["N₂ gas at 1000 K and 1 bar", "solid ZrO₂ from the Materials Project", "solid Zr₂ON₂ from the Materials Project", "solid VN from the Materials Project"]}, "unpaired_electrons": {"+1": 0, "0": 1, "-1": 2, "-2": 3}, "capture_of_a_carrier": {"charge_before": 0, "captures": "hole", "zero_phonon_line_eV": 1.99, "relaxation_energy_eV": 0.8, "mean_phonon_energy_meV": 66, "huang_rhys_factor": 12.1, "classical_barrier_to_nonradiative_capture_eV": 0.45, "emission_peak_if_radiative_eV": 1.2, "emission_width_at_300_K_eV": 0.58}}, "structure": {"cell": {"a": 10.599, "b": 4.053, "c": 10.655, "beta": 90.39}, "sites": [["Zr", "2a", 0, 0, 0], ["Zr", "2a", 0.0025, 0, 0.3707], ["Zr", "2a", 0.0473, 0, 0.6823], ["Zr", "2a", 0.665, 0, 0.1903], ["Zr", "2a", 0.7147, 0, 0.4939], ["Zr", "2a", 0.7173, 0, 0.8711], ["O", "2a", 0.5504, 0, 0.0058], ["O", "2a", 0.6104, 0, 0.6866], ["O", "2a", 0.8093, 0, 0.046], ["O", "2a", 0.8124, 0, 0.3187], ["O", "2a", 0.8975, 0, 0.8155], ["O", "2a", 0.9018, 0, 0.5503], ["N", "2a", 0.0934, 0, 0.1785], ["N", "2a", 0.1531, 0, 0.8607], ["N", "2a", 0.1578, 0, 0.516], ["N", "2a", 0.5596, 0, 0.3595]], "relaxed_in": "r²SCAN", "starting_structure": "a calculated one from the Materials Project"}, "ground_state": {"method": "r²SCAN", "program": "our DFT code", "energy_above_hull_meV_per_atom": 3, "magnetic_order": "none"}, "notes_on_the_results": {"notes": ["Charges from +1 to −3 were calculated, in a supercell of 80 atoms whose images lie 10.6 Å apart. There, at one mean-value k-point, away from Γ, VASP relaxed 29 defect structures with PBEsol, and then, with r²SCAN, the best at each charge that the defect held. A relaxation stops, often at its first step in the second functional, once it is predicted to gain under 4 meV more in the first or 8 meV in the second, and that gain is counted. One that runs out of steps may have up to 50 meV left. The size correction (after Kumagai and Oba) uses a static permittivity of 13 to 25 by axis. Of three sites it is on the one that is lowest at a charge of +1, by 0.14 and 0.27 eV in PBEsol. Its other charges were started only there, and on another site its levels may differ. Of the six sites that Zr has, only three were calculated.", "Aligned by the mean electrostatic potential, HSE06's valence-band top lies 0.50 eV below r²SCAN's, and its conduction-band bottom 0.30 eV above r²SCAN's, whose gap is 3.08 eV with the supercell's settings. Unless it is said below, a deep level stays put while those edges move, so its depth changes by that edge's shift.", "The formation energies and levels are from single points in our DFT code with r²SCAN, at the same k-point, on the structures that VASP relaxed: the perfect cell's and the defect's at charges of +1, 0, −1, −2 and −3. The elements' energies are our DFT code's too, as the chemical potentials are. The structures, the spins, the orbitals that decide which states count and the relaxation that follows a capture are VASP's. So are r²SCAN's own gap and band edges above.", "At a charge of +1, it has 3 N at 1.77 to 1.94 Å and 1 O at 1.82 Å, where Zr had 3 O at 2.07 to 2.30 Å and 3 N at 2.13 to 2.17 Å (of which 2 O are now 2.53 to 2.60 Å away), and lies 0.3 Å off the site. At a charge of 0, with one unpaired electron and 90% of the atoms' spin on one V, it has 2 O at 1.90 to 2.24 Å and 3 N at 1.90 to 2.14 Å, where Zr had 3 O at 2.07 to 2.30 Å and 3 N at 2.13 to 2.17 Å (of which 1 O is now 2.56 Å away). At a charge of −1, with two unpaired electrons and 95% of the atoms' spin on one V, it has 3 O at 1.98 to 2.37 Å and 3 N at 2.13 Å, where Zr had 3 O at 2.07 to 2.30 Å and 3 N at 2.13 to 2.17 Å. At a charge of −2, with three unpaired electrons and 90% of the atoms' spin on one V, it has 3 O at 2.09 to 2.38 Å and 3 N at 2.17 to 2.23 Å, where Zr had 3 O at 2.07 to 2.30 Å and 3 N at 2.13 to 2.17 Å.", "These energies put the crystal 3 meV per atom above its competing phases of other formulas, which is within the functional's error, so it is taken as level with them, which narrows the chemical potentials' range or fixes them.", "At a charge of 0 the defect can capture a hole from the valence-band top, which frees 1.99 eV. The atoms then move, by 2.5 amu^½ Å in mass-weighted distance, and give 0.80 eV to phonons, so the emission peaks at 1.20 eV. Of that relaxation, 0.25 eV is the correction for the cell's size, mostly for the ions' polarisation beyond it. The motion and its forces are only those within the cell. By the forces that set off that motion, the phonons' mean energy is 66 meV, and so the Huang–Rhys factor is 12. That makes the band 0.54 eV wide at half its height in the cold, and 0.58 eV at 300 K. The two states' parabolas cross 0.45 eV up, which is the classical barrier to capture without light. Any error in HSE06's gap passes into these energies. Stiff modes rule the phonons' mean energy, so the Huang–Rhys factor is a lower bound. This isn't the light of a transition within V's own d or f shells, which wasn't calculated. In our tests in GaN, this method's emission peaks were 0.15 to 0.9 eV too low.", "Where V has a partly filled d or f shell, its levels are less sure, since r²SCAN misplaces such a shell. At a charge of −3 a state with four unpaired electrons lay lowest in PBEsol, but had some of its charge in a band. So the one that was kept, with no unpaired electrons, may be an excited state, and that charge more stable than it seems.", "With the Fermi level at the valence-band top, the formation energy is 13.35 eV at a charge of −3. By these runs that charge is never stable, and in a larger cell the defect may not keep it.", "Only the nearest neighbours are listed, so longer bonds may be left out. HSE06 often makes so wide a gap too narrow, by a few tenths of an eV or, in the widest, by over 2 eV, so levels may lie further from one edge or both than is given, and one just inside the true gap may be missed. The edges' error also passes into the formation energies of charged states, and of those with a shallow or localised carrier."]}, "run_times": {"this_property": ["Our DFT code, r²SCAN single point (16 atoms, 48 k-points): 8 s on 4 vCPUs (AMD EPYC).", "Our DFT code, HSE06 single point with band energies (16 atoms, 24 k-points, bands at 4 k-points): 72 s on 16 vCPUs (AMD EPYC).", "Our DFT code, r²SCAN single point with band energies (16 atoms, 98 k-points, bands at 4 k-points): 15 s on 4 vCPUs (AMD EPYC).", "Our DFT code, r²SCAN DFPT Γ-point phonons, permittivity and Born charges with their ground state (16 atoms, 48 k-points, further k-points of its own for the field's response): 48 s on 16 vCPUs (AMD EPYC).", "pydefect, finite-size charge corrections, 33 runs: 2 to 6 s each on 4 vCPUs, summing to 1.7 min.", "Our DFT code, r²SCAN single point, 6 runs (80 atoms, 1 k-point): from 15 s to 3.5 min (spin-polarised) on 4 vCPUs (Intel Xeon), summing to 13 min.", "Its runs, timed or not, include those on the perfect crystal, and any on an element, but not those behind its hull of competing phases."]}}